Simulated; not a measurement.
{"formula": "Rh2NiGa", "space_group": "Fm-3m", "property": "optical response and colour of a metal", "method": {"name": "r²SCAN", "program": "dft", "known_error": "In our tests on 21 metals, its reflectance near 633 nm missed the measured one by 4 percentage points in the median, but by 19 to 28 in copper, TiN and AuAl₂, and in an earlier test by 38 in VN."}, "notes": ["The spectrum is that of independent particles, without local fields or spin–orbit coupling. The free electrons' damping isn't calculated, but taken as 0.1 eV. The transitions between bands are smeared by 0.1 eV, and their lifetimes, which would smooth peaks and dips, are left out.", "A reflectance is a flat surface's at normal incidence, and the colour is that of its mirror reflection in daylight. They and ε are means over polarisations. The film is free-standing and has that mean ε, and the sunlight is AM1.5G. The sphere is far smaller than the wavelength, and a value for a range is a mean over photon energy.", "These are the figures of the magnetic order that is given, and can change much with that order. The plasma energy and colour can be far off if the moments are false.", "The lowest plasmon is taken as the first energy at which ε₁ rises through zero with an ε₂ under 2, or under 5 if that zero is sharp. The strongest peak of energy loss can lie far higher. Over 8 eV ε₁ often grazes zero, so the plasmon can be many eV wide, and another zero could have counted. Its energy hasn't been tested against measurement.", "The remaining notes are on the crystal's structure and ground state.", "r²SCAN can give a metal moments that are too large, or that the real one lacks, and can choose the wrong order."], "values": {"unscreened_plasma_energy_of_free_electrons_eV": 4.63, "lowest_plasmon_eV": 17.16, "interband_onset_eV": null, "reflectance_percent": {"450 nm": 61, "550 nm": 63, "633 nm": 65, "650 nm": 64}, "permittivity_at_633_nm": {"ε1": -4.7, "ε2": 38}, "interband_ε2": {"0.5 eV": 8.2, "0.75 eV": 11, "1 eV": 25, "1.25 eV": 45, "1.5 eV": 40, "2 eV": 36, "3 eV": 13, "5 eV": 6.1}, "plasmonic_quality_−ε1/ε2_at_633_nm": 0.13, "colour_CIELAB": {"L*": 84, "a*": 3, "b*": 3, "C*": 4}, "sunlight_absorbed_by_an_opaque_piece_percent": 39, "daylight_through_a_10_nm_film_percent": 17, "absorption_of_a_small_sphere_in_water_um2_per_um3": {"400 to 700 nm": 13, "700 to 1350 nm": 3.1}, "mean_interband_ε2_from_800_to_2500_nm": 27}, "structure": {"cell": {"a": 5.923}, "sites": [["Rh", "8c", 0.25, 0.25, 0.25], ["Ni", "4a", 0, 0, 0], ["Ga", "4b", 0.5, 0.5, 0.5]], "relaxed_in": "r²SCAN", "starting_structure": "a calculated one from the Open Quantum Materials Database"}, "ground_state": {"method": "r²SCAN", "program": "dft", "energy_above_hull_meV_per_atom": 0, "magnetic_order": "ferromagnetic"}, "notes_on_the_results": {"notes": ["The mean ε₁ first rises through zero at 0.72 eV, but with an ε₂ of 15 that is too damped to count as a plasmon. The lowest zero that is sharp, or has little loss, is the plasmon at 17.16 eV.", "Up to 8 eV, the mean ε₂ of the transitions between bands has local peaks of 45 at 1.3 eV and 5.7 at 7.4 eV. It is already over 1 at 0.3 eV, the lowest energy that is looked at, so no onset is given. A clear window, in which it stays under 1 just above the plasmon, is looked for only where the plasmon lies under 5 eV.", "The absorption of a small sphere of it in water has no strong, clear peak between 0.5 and 5 eV, but rises to 72 μm² per μm³ by 5 eV. The sphere's plasmon needs ε₁ near −3.5 and a small ε₂."]}, "run_times": {"this_property": ["r²SCAN single point with independent-particle optics (4 atoms, 16×16×16 k-mesh, 68 bands, k·p interpolation between the k-points, spin-polarised): 66 s on 4 vCPUs (AMD EPYC)."]}}